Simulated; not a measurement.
{"formula": "TiSb2", "space_group": "I4/mcm", "property": "dilute substitutional solute", "of": {"solute": "Mn"}, "method": {"name": "r²SCAN supercell, relaxed in a fixed cell and corrected for its strain", "program": "dft", "known_error": "In pure non-magnetic metals, plain r²SCAN missed 22 measured heats of solution by 0.13 eV on average and up to 0.5, 32 changes of volume by 0.6 Å³ and up to 3.8, with transition metals' the worst, and 18 bindings with a vacancy by 0.07 eV and up to 0.2, and all three heats at saturation were 0.3 to 0.7 eV too high; no compound was checked."}, "notes": ["One atom of Mn took the place of one of Ti or Sb in a supercell of 48 atoms that repeats every 11.1 Å, and the atoms were relaxed in the fixed cell. Each of two unlike sites was calculated.", "The values leave out spin–orbit coupling."], "caution": "The crystal's structure or ground state is in some doubt; see the notes after the results.", "structure": {"cell": {"a": 6.695, "c": 5.804}, "sites": [["Ti", "4a", 0, 0, 0.25], ["Sb", "8h", 0.1518, 0.6518, 0]], "relaxed_in": "r²SCAN", "starting_structure": "a measured one from the Crystallography Open Database"}, "values": {"replaces": "Ti", "heat_of_solution_from_its_element_eV": 0.27, "chemical_potential_of_the_replaced_atom_for_that_heat_from_its_element_eV": -1.25, "heat_of_solution_at_saturation_eV": 0.74, "change_of_volume_Å3_per_solute_atom": 2.3, "solute_moment_μB": 3.9}, "ground_state": {"method": "r²SCAN", "program": "dft", "energy_above_hull_meV_per_atom": 0, "magnetic_order": "none"}, "notes_on_the_results": {"notes": ["Its heat of solution on Ti is 0.27 eV, counted from antiferromagnetic δ-Mn (space group Im-3m, lower in r²SCAN than its usual form). That is for the growth of the host that favours the solute most, with a chemical potential, counted from the element at 0 K, of −1.25 eV for Ti, in equilibrium with elemental Sb. The heat would be 1.35 eV on Sb, in the growth that favours each. So those differences needn't be site preferences. The Mn prefers the site of Ti to that of Sb by 1.20 eV where the host is grown poorest in Ti, and the site of Ti to that of Sb by 0.85 eV where it is poorest in Sb. At saturation the heat on Ti is 0.74 eV, with chemical potentials, counted from the elements at 0 K, of −0.47 eV for Mn and −1.25 eV for Ti, in equilibrium with elemental Sb and solid MnSb from the Materials Project. The higher the heat at saturation, the less dissolves.", "With the Mn on Ti, relaxing moves the nearest atoms: 2 Ti by 0.01 Å inwards; 8 Sb by 0.03 Å outwards. The Mn stays on the site, and as nearest neighbours has 2 Ti at 2.89 Å and 8 Sb at 2.96 Å. By the cell's stress and the host's bulk modulus, each atom of Mn would swell the crystal by 2.3 Å³, or 10% of a mean atom's volume. The Mn has a moment of 3.89 μB. A real solute's may fluctuate or be screened, which this calculation can't show, and its size and heat depend on it. The cell has a net moment of 3.20 μB, along the solute's. The host's largest moments, up to 0.38 μB, are on 2 Ti at 2.9 Å from the solute's site.", "On Sb the Mn would change the volume by −2.5 Å³, has a moment of 4.17 μB, and has 3 Sb at 2.82 to 3.28 Å and 4 Ti at 3.00 Å.", "No site between the atoms was calculated. Each cell was relaxed again after the Mn had been pushed 0.3 Å off its place, so that no symmetry could hold it. That gained no more than 0.02 eV. A lower form may still have been missed. Zero-point motion and the entropy of vibrations are left out.", "The remaining notes are on the crystal's structure and ground state.", "Learned potentials relaxed some other structures of this formula and put them higher, and DFT didn't calculate them, so one may still be lower."]}, "run_times": {"this_property": ["Choice of a supercell: 2 s on 16 vCPUs (AMD EPYC).", "r²SCAN single point, 3 runs (6 atoms, 1,152 k-points): 14 to 17 s each on 4 vCPUs (AMD EPYC), summing to 47 s.", "r²SCAN single point, 4 runs (48 atoms, spin-polarised): from 73 s (3×3×3 k-mesh) to 4.2 min (144 k-points) on 16 vCPUs (AMD EPYC), summing to 9.5 min.", "r²SCAN relaxation in a fixed cell, 8 runs (48 atoms, 3×3×3 k-mesh): from 32 s (4 steps) to 4.0 min (spin-polarised, 6 steps) on 16 vCPUs (AMD EPYC), summing to 14 min.", "Together these used 6.4 vCPU-hours.", "Its runs, timed or not, include those on the perfect crystal, but not any shared ones behind its elements' energies and its competing phases."]}}